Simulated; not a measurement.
{"formula": "Mg3CoCl8", "space_group": "R-3m", "property": "band gap", "method": {"name": "HSE06, without phonons or spin–orbit coupling", "program": "dft", "known_error": "In our tests on 44 magnetic insulators of 3d metals, HSE06 missed the measured gap, mostly an edge of absorption, by 0.7 eV on average, and was usually too wide."}, "notes": ["Whether the gap is direct is judged in the zone of the magnetic cell, which is twice as large as the crystal's primitive cell and folds its bands.", "Excitations within a partly filled d shell can absorb light far below this gap.", "The remaining notes are on the crystal's structure and ground state.", "r²SCAN+U+rVV10 can choose the wrong magnetic order, or give one to a crystal that really has none."], "structure": {"cell": {"a": 7.209, "c": 17.446}, "sites": [["Mg", "9d", 0.5, 0, 0.5], ["Co", "3b", 0, 0, 0.5], ["Cl", "6c", 0, 0, 0.2452], ["Cl", "18h", 0.1647, 0.8353, 0.5777]], "relaxed_in": "r²SCAN+U+rVV10 (U = 2.3 eV on Co)", "starting_structure": "a calculated one from the Alexandria database"}, "values": {"band_gap_eV": 4.41, "gap_type": "direct", "least_direct_gap_eV": 4.41, "sizes_of_the_largest_moments_within_atomic_spheres_μB": {"Co": 2.69}}, "ground_state": {"method": "r²SCAN+U+rVV10", "program": "dft", "energy_above_hull_meV_per_atom": 2, "band_gap_eV": 3.32, "magnetic_order": "antiferromagnetic"}, "notes_on_the_results": {"notes": ["The remaining notes are on the crystal's structure and ground state.", "The crystal's relaxation began in space group C2/m with 12 atoms in the primitive cell, and ended within 0.03 Å of the higher symmetry of space group R-3m.", "The spins lie 7.2 Å or more apart and hardly couple, so they would be paramagnetic at all but the lowest temperatures."]}, "run_times": {"this_property": ["HSE06 single point with band energies (24 atoms, 12 k-points, bands at 8 k-points, spin-polarised): 2.9 min on 16 vCPUs (Intel Xeon)."]}}